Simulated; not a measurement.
{"step": "AlCpCl* → Al(Cp)* + Cl*", "abbreviations": {"Cp": "cyclopentadienyl, C5H5"}, "face": "Al₃Ti(110)", "about": "Part of a network of reactions for the thermal atomic layer deposition of Al3Ti on itself. The slab was cut from the crystal at rev-vdW-DF2's lattice (a = 3.833, c = 8.610 Å), and is 8.1 Å thick, with its lowest 57% of atoms held and Al outermost. In rev-vdW-DF2 it had the lowest surface energy of 23 endings of 9 low-index faces that aren't polar, each in its smallest cell, at chemical potentials midway between those of the film's equilibria with its two neighbouring solids. In rev-vdW-DF2's tests of this slab with Cl, CO and an adatom, a finer k-mesh than the energies' moved an energy of adsorption by up to 0.03 eV (1.9%), a wider cell (where the site was the same) by 0.007 eV (0.5%), and more held layers by 0.07 eV (4.5%), where the percentages are of those energies' mean size.", "method": "Plane-wave PAW DFT in our DFT code. rev-vdW-DF2 made the structures and vibrations, from starts that learned potentials proposed, and r²SCAN+rVV10, optB88-vdW and RPBE are single points on those structures. optB88-vdW is close kin to rev-vdW-DF2, so their agreement shows little, and RPBE has no dispersion, so it binds large fragments too weakly. A star marks what is adsorbed. Each fragment is alone in its cell on a clean face, where a film that grows is crowded and rough. Energies are electronic, with no zero-point energy unless they say so. The slab is Al66Ti18, with its lowest 48 atoms held, in a cell of 1.40 nm² by 25 Å, with a dipole correction. Its k-mesh is 2×2 shifted for structures and 3×3 shifted for energies, which are extrapolated from a Gaussian smearing of 0.2 eV. Each energy had a search for lower electronic states. rev-vdW-DF2's also tested for a magnet, and the other methods have spin only where it found one. Wavenumbers are with the slab held still, so by the reduced mass the stretch of a bond to one of its atoms is too low, by up to about half where that atom is much the lighter. Reactants and products are each at their lowest found, and apart, from runs that aren't among those timed here. Atoms count as bonded within 1.22 times the sum of their covalent radii plus 0.1 Å, and hollows of different stacking aren't told apart.", "search": "The learned potential PET-MAD began 18 scans and 40 guesses with the bonds half made, and refined the lowest, which it also tried at 24 other places. Another learned potential climbed from 32 copies of the lowest tops. DFT tried 2 of the lowest paths, and a lower one may exist. Moves between sites and conformers are taken to be faster than the step. One calculator jumped between all these structures, which is the likely cause of any warning on its trajectory's energy.", "known_errors": ["Against 15 barriers of small molecules on Ru, Rh, Ir and NiAl, derived from measurements (three are those of functionals that match molecular beams, one of them RPBE), the mean absolute error was 0.41 eV (46% of the mean size) in rev-vdW-DF2, 0.50 (55%) in r²SCAN+rVV10, 0.35 (39%) in optB88-vdW and 0.16 (18%) in RPBE. On average rev-vdW-DF2 put the 7 from the gas 0.56 eV (77%) too low, the 5 splittings on the surface 0.29 eV (31%) too low and the 3 recombinations 0.28 eV (22%) too high. In rev-vdW-DF2, 29 differences between them of over 0.2 eV (0.87 on average) were 58% off, and 86% had the right sign. So rev-vdW-DF2 missed our pass mark (0.2 eV and 25%, with differences under 50% off and 85% right in sign). RPBE met it. Trends between faces are barely tested. No measured case had a halogen, a precursor or a large ligand, or was on Mo or a silicide.", "In all 26 whole reactions that were checked against tabulated enthalpies (of metal halides, carbonyls and RuO₄), all four methods put the way from the gaseous precursor to the film too far uphill, by a mean 1.6 to 1.9 eV a molecule (47% to 57% of the mean size). Their spread doesn't show this error, and how it's shared among the steps is unknown.", "A random 162 steps were searched again on PET-MAD alone, about three times as hard and from another seed. In rev-vdW-DF2 its top was over 0.1 eV lower (about 14% of a typical barrier) in 24, and that much higher in 11. Only 10 of the lower ones were converged saddles that lead to the products, and those were at most 0.5 eV lower.", "As a test of the program alone, VASP made r²SCAN+rVV10 single points on the same structures for 1099 steps of smaller fragments without spin. Its barriers differed from our DFT code's by a mean 0.004 eV (0.6% of their mean size), and by at most 0.03."], "outcome": "The top is a saddle that was converged on DFT's forces, with a negative curvature along its mode. DFT relaxations from its two sides gave the structures before and after it. Those could stop at 0.05 eV/Å, so either may be a shelf and no true minimum.", "top_above_the_reactants_eV": {"rev-vdW-DF2": 0.3, "r²SCAN+rVV10": 0.26, "optB88-vdW": 0.29, "RPBE": 0.17, "range": "0.13 eV, 51% of their mean size (0.04 eV without RPBE)"}, "reaction_energy_eV": {"rev-vdW-DF2": 0.28, "r²SCAN+rVV10": 0.2, "optB88-vdW": 0.29, "RPBE": 0.06, "range": "0.23 eV, 111% of their mean size (0.09 eV without RPBE)", "signs": "agree"}, "rates": {"about": "By transition-state theory, at kT/h over the highest in free energy of the top and the two sides, with no tunnelling, diffusion or count of equivalent paths. Where two fragments meet, a constant is per site, and is to be multiplied by both coverages. The adsorbate's atoms vibrate harmonically on a rigid slab, with imaginary modes and those under 50 cm⁻¹ raised to that, which understates the entropy of what is loosely bound.", "°C": [200, 300, 400], "forward": {"rev-vdW-DF2_zero_point_change_to_the_top_eV": 0.01, "rev-vdW-DF2_prefactor_over_the_top_at_300_°C_per_s": "4.3e+12", "log10_rate_constant_per_s": {"rev-vdW-DF2": [9.3, 9.9, 10.3], "r²SCAN+rVV10": [9.8, 10.3, 10.6], "optB88-vdW": [9.4, 10.0, 10.4], "RPBE": [10.7, 11.0, 11.3], "range": [1.4, 1.1, 1.0], "range_without_RPBE": [0.5, 0.4, 0.3]}}, "backward": {"rev-vdW-DF2_zero_point_change_to_the_top_eV": 0.0, "rev-vdW-DF2_prefactor_over_the_top_at_300_°C_per_s": "1.3e+12", "log10_rate_constant_per_s": {"rev-vdW-DF2": [11.9, 11.9, 12.0], "r²SCAN+rVV10": [11.5, 11.6, 11.7], "optB88-vdW": [12.1, 12.1, 12.1], "RPBE": [11.0, 11.2, 11.3], "range": [1.1, 0.9, 0.8], "range_without_RPBE": [0.6, 0.5, 0.4]}}}, "in_rev-vdW-DF2": {"apart": {"AlCpCl*": "Al to 4 Al and 1 Ti; Cl to 1 Al", "Al(Cp)*": "Al to 4 Al and 1 Ti", "Cl*": "Cl to 2 Al"}, "along_the_path": {"before": {"eV_against_the_top_on_the_structures_mesh": -0.3, "parting_Al1–Cl12_Å": 2.37, "bonded": "Al to 4 Al and 1 Ti; Cl to 1 Al"}, "top": {"eV_against_the_top_on_the_structures_mesh": 0.0, "parting_Al1–Cl12_Å": 3.61, "bonded": "Al to 4 Al and 1 Ti; Cl to 1 Al"}, "after": {"eV_against_the_top_on_the_structures_mesh": -0.07, "parting_Al1–Cl12_Å": 3.85, "bonded": "Al to 4 Al and 1 Ti; Cl to 2 Al"}}, "at_the_top": {"bonds_to_the_slab_Å": {"Al1–Ti(s)": [2.61], "Al1–Al(s)": [2.81, 2.96, 3.0, 3.13], "Cl12–Al(s)": [2.26]}, "own_bonds_Å": {"Al1–C2": 2.42, "Al1–C4": 2.39, "C2–C4": 1.42, "Al1–C6": 2.24, "C4–C6": 1.42, "Al1–C8": 2.19, "C6–C8": 1.43, "Al1–C10": 2.3, "C2–C10": 1.42, "C8–C10": 1.43}, "bader_charge_e": -0.77, "bader_charges_e": {"Al1": 0.8, "C2": -0.18, "C4": -0.17, "C6": -0.24, "C8": -0.27, "C10": -0.21, "Cl12": -0.83}, "work_function_eV": {"clean": 4.3, "with_it": 4.12}, "d_band_centre_of_the_bonded_atoms_when_clean_eV": 1.23, "largest_move_of_a_slab_atom_Å": 0.13, "wavenumbers_cm-1": "22i 39 42 63 101 115 135 166 193 210 246 424 587 594 783 784 815 835 836 877 882 996 1003 1048 1052 1113 1241 1331 1341 1412 1415 3121 3130 3138 3150 3161", "structure_Å": "Al1 0.00 0.00 1.40; C2 -1.11 1.37 3.06; H3 -1.77 2.20 2.85; C4 0.29 1.45 3.27; H5 0.89 2.36 3.23; C6 0.79 0.14 3.49; H7 1.83 -0.14 3.67; C8 -0.32 -0.77 3.43; H9 -0.26 -1.84 3.56; C10 -1.49 0.00 3.15; H11 -2.49 -0.40 3.02; Cl12 2.35 -2.60 2.25; Ti(s) 0.26 -0.14 -1.20; Al(s) -1.13 -2.33 -0.04; Al(s) 1.66 2.04 -0.05; Al(s) 1.65 -2.34 0.12; Al(s) -1.14 2.09 -0.09"}}, "run_times": ["a search for a fragment's poses with the learned potential PET-MAD (96 atoms): 726 s on 16 vCPUs (AMD EPYC).", "a search for a step's saddles with the learned potential PET-MAD (96 atoms): 928 s on 16 vCPUs (AMD EPYC).", "rev-vdW-DF2 search for a saddle and its ends in our DFT code, with the learned potential PET-MAD choosing the steps, 2 runs (96 atoms): 116 to 2,644 s each on 16 vCPUs (AMD EPYC, Intel Xeon).", "rev-vdW-DF2 relaxation of a slab in our DFT code (84 atoms): 22 s on 16 vCPUs (AMD EPYC).", "rev-vdW-DF2 single point on a slab in our DFT code, with a search for lower electronic states, 3 runs (84 to 96 atoms): 16 to 228 s each on 16 vCPUs (AMD EPYC).", "r²SCAN+rVV10 single point on a slab in our DFT code, with a search for lower electronic states, 2 runs (84 to 96 atoms): 87 to 186 s each on 16 vCPUs (AMD EPYC, Intel Xeon).", "optB88-vdW single point on a slab in our DFT code, with a search for lower electronic states, 2 runs (84 to 96 atoms): 23 to 46 s each on 16 vCPUs (AMD EPYC).", "RPBE single point on a slab in our DFT code, with a search for lower electronic states, 2 runs (84 to 96 atoms): 21 to 34 s each on 16 vCPUs (AMD EPYC).", "searches for saddles and their ends with a learned potential, and not DFT (96 atoms): 8 s on one shared H100.", "rev-vdW-DF2 force constants of an adsorbate by finite differences in our DFT code, 2 runs (96 atoms): 417 to 453 s each on 16 vCPUs (AMD EPYC)."]}